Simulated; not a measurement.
{"series": "Loss of H from SiHₙ(OMe)₄₋ₙ as a radical, in the gas", "what_changes": "the number of H ligands, n", "about": "These values are gathered from the members' own records, and the series may have further members that aren't given here. A pair of members is compared in the methods that have both. The methods disagree on it if two put it in opposite orders, each by more than any stated margin, and it's otherwise too close to tell if one is within that margin. Signs are counted likewise. A percentage is null where the mean size is within the margin. Agreement between methods doesn't show that they're right.", "quantities": [{"quantity": "the reaction's enthalpy at 298 K, in kJ/mol", "methods_and_checks": ["Single points, in Gaussian bases, on PBE0-D3(BJ) structures, with shared vibrational and spin–orbit terms. CCSD(T) is in a triple-zeta basis, with MP2's correction to quadruple zeta. A member may never have been made. The check that follows covers only the members that are marked as within it. On 36 measured main-group bond enthalpies (nearly all to H, halogens or alkyls, and none of them to Ga or In), ωB97M-V is off by a mean of 10 kJ/mol (3.1%), and passes the marks that were set beforehand."], "members": [{"member": "SiH(OMe)3", "note": "It's within the check.", "ωB97M-V": 411.6, "PBE0-D3(BJ)": 385.7, "r²SCAN-D4": 384.3, "ωB97M(2)": 408.1, "CCSD(T)": 408.9}, {"member": "SiH3(OMe)", "note": "It's within the check.", "ωB97M-V": 388.9, "PBE0-D3(BJ)": 366.0, "r²SCAN-D4": 367.2, "ωB97M(2)": 388.5, "CCSD(T)": 387.9}, {"member": "SiH4", "note": "It's within the check.", "ωB97M-V": 386.8, "PBE0-D3(BJ)": 365.3, "r²SCAN-D4": 366.0, "ωB97M(2)": 386.2, "CCSD(T)": 383.6}], "agreement": {"margin": 4.0, "all methods": {"on_each_member's_sign": {"agree": 3, "disagree": 0}, "on_each_pair's_order": {"agree": 2, "disagree": 0, "too_close_to_tell": 1}}, "PBE0-D3(BJ) against ωB97M-V": {"on_each_member's_sign": {"agree": 3, "disagree": 0}, "on_each_pair's_order": {"agree": 2, "disagree": 0, "too_close_to_tell": 1}, "mean_difference": -23.4, "mean_absolute_difference_as_percent_of_the_mean_size": 5.9, "mean_absolute_difference_in_changes_between_members_as_percent_of_their_mean_size": 17.7}, "r²SCAN-D4 against ωB97M-V": {"on_each_member's_sign": {"agree": 3, "disagree": 0}, "on_each_pair's_order": {"agree": 2, "disagree": 0, "too_close_to_tell": 1}, "mean_difference": -23.3, "mean_absolute_difference_as_percent_of_the_mean_size": 5.9, "mean_absolute_difference_in_changes_between_members_as_percent_of_their_mean_size": 26.2}, "ωB97M(2) against ωB97M-V": {"on_each_member's_sign": {"agree": 3, "disagree": 0}, "on_each_pair's_order": {"agree": 2, "disagree": 0, "too_close_to_tell": 1}, "mean_difference": -1.5, "mean_absolute_difference_as_percent_of_the_mean_size": 0.4, "mean_absolute_difference_in_changes_between_members_as_percent_of_their_mean_size": 12.5}, "CCSD(T) against ωB97M-V": {"on_each_member's_sign": {"agree": 3, "disagree": 0}, "on_each_pair's_order": {"agree": 2, "disagree": 0, "too_close_to_tell": 1}, "mean_difference": -2.3, "mean_absolute_difference_as_percent_of_the_mean_size": 0.6, "mean_absolute_difference_in_changes_between_members_as_percent_of_their_mean_size": 8.9}}}, {"quantity": "the length of the bond that breaks, in Å", "methods_and_checks": ["Relaxed in PBE0-D3(BJ), in the DFT code. On 33 measured gas-phase bond lengths, PBE0-D3(BJ) is off by a mean of 0.009 Å (0.5%), and passes the marks that were set beforehand."], "members": [{"member": "SiH(OMe)3", "PBE0-D3(BJ)": 1.477}, {"member": "SiH3(OMe)", "PBE0-D3(BJ)": 1.489}, {"member": "SiH4", "PBE0-D3(BJ)": 1.484}]}]}